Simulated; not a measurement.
{"formula": "Li3AgNp2Se6", "space_group": "C2/m", "property": "Bader charges", "method": {"name": "r²SCAN, with Bader's analysis of the density", "program": "our DFT code", "known_error": "In our tests on over 100 crystals, our DFT code's and VASP's mean charges of an element differed by 0.01 e in the median, and by about 0.3 e at most, in perchlorates, where our DFT code's match a calculation with all the electrons."}, "notes": ["A Bader charge is not an oxidation state: in a salt it's usually smaller, and in an alloy it also counts how the atoms share the space.", "Our own script averages the atoms' charges, and gives any maximum of the density on a bond between two like atoms of a non-metal or metalloid to those atoms.", "The remaining notes are on the crystal's structure and ground state.", "A partly filled 5f shell has several states in r²SCAN, and a calculation can end in one that is up to 0.1 eV per atom above the lowest, with another gap and another ranking of the magnetic orders.", "The ground state's moments on neptunium are the spins alone, without the orbital moments that spin–orbit coupling brings. The real moments on neptunium, and their order, may be quite different, or they may vanish.", "r²SCAN puts the filled 5f levels of neptunium too high and the empty ones too low, so the real gap may be much wider than r²SCAN's.", "r²SCAN can choose the wrong magnetic order, or give one to a crystal that really has none."], "caution": "The crystal's structure or ground state is in some doubt; see the notes after the results.", "structure": {"cell": {"a": 7.02, "b": 12.125, "c": 6.91, "beta": 109.96}, "sites": [["Li", "2a", 0, 0, 0], ["Li", "4g", 0, 0.3357, 0], ["Ag", "2d", 0, 0.5, 0.5], ["Np", "4h", 0, 0.1667, 0.5], ["Se", "4i", 0.2389, 0, 0.7581], ["Se", "8j", 0.2426, 0.1727, 0.2475]], "relaxed_in": "r²SCAN", "starting_structure": "a calculated one from the Alexandria database"}, "values": {"mean_charges_e": {"Li": 0.91, "Ag": 0.41, "Np": 1.91, "Se": -1.16}, "mean_basin_volumes_Å3": {"Li": 4.1, "Ag": 20.4, "Np": 19.9, "Se": 34.0}}, "ground_state": {"method": "r²SCAN", "program": "our DFT code", "energy_above_hull_meV_per_atom": null, "magnetic_order": "antiferromagnetic", "kind_of_order_is_decided_in_this_method": false}, "notes_on_the_results": {"notes": ["The remaining notes are on the crystal's structure and ground state.", "The magnetic order is undecided, since the lowest states are too close to rank with confidence.", "The gap depends on the order: in r²SCAN and on the same k-points, another state, with a net moment of 6.0 μB per formula unit, has a gap that is 0.09 eV narrower.", "The f electrons can settle in several states here, and a plain start needn't reach the lowest. So after a first relaxation and search of the magnetic orders, our DFT code searched for it, on coarse settings and with no symmetry imposed. The r²SCAN structure and order were then found again, starting from that search's orbitals. A lower state may still exist, as in a larger cell. The crystal isn't compared with competing phases, since their orbitals weren't searched in that way. The ground state wasn't run with spin–orbit coupling, since such a run can't be started from chosen orbitals here."]}, "run_times": {"this_property": ["Our DFT code, r²SCAN single point with Bader charges (24 atoms, 81 k-points, spin-polarised): 15 min on 4 vCPUs (Intel Xeon)."]}}